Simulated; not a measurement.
{"formula": "Ag3CrTi3S8", "space_group": "R-3m", "property": "relaxed structure and formation energy", "method": {"name": "r²SCAN", "program": "dft", "known_error": "On magnetic metals in our tests, it missed measured formation enthalpies by 0.08 eV per atom and volumes by 2% on average. Its competing phases and elements may have used any of our builds. Put on one zero, their energies agreed within 0.13 meV per atom in nine of ten, but about one magnetic run in fifty ended in another state."}, "notes": ["A learned potential took the relaxation's first steps, and DFT finished it. No distortion of lower symmetry was looked for, except any that an order of spins or orbitals brings, so the crystal may be unstable against one.", "The hull is built from a list of measured and predicted phases of these elements, in the same method. Most of those were relaxed by a learned potential and then loosely by DFT, which in a few left the potential's cell as it was.", "In our tests the cohesive energies of 22 transition metals missed by 0.4 eV per atom on average, and a compound carries its elements' errors in proportion.", "The states at the Fermi level are averaged over about 0.1 eV.", "A label such as S1 counts that element's sites, in the structure's order.", "The formation energy is relative to fcc Ag, antiferromagnetic bcc Cr, ω-Ti (lower in r²SCAN than its usual form) and orthorhombic S₈.", "Our list of phases has no other structure of this formula, so none was compared.", "Without a U, r²SCAN can turn an insulating sulfide or selenide with moments into a metal, as r²SCAN did GaV₄S₈ in our tests, though most such metals had no gap in HSE06 either.", "r²SCAN can give a metal moments that are too large, or that the real one lacks, and can choose the wrong order."], "structure": {"cell": {"a": 6.944, "c": 20.063}, "sites": [["Ag", "9d", 0.5, 0, 0.5], ["Cr", "3a", 0, 0, 0], ["Ti", "9e", 0.5, 0, 0], ["S", "6c", 0, 0, 0.2627], ["S", "18h", 0.1636, 0.8364, 0.0704]], "relaxed_in": "r²SCAN", "before_relaxation": {"source": "a calculated one from the Alexandria database", "space_group": "R-3m", "cell": {"a": 6.848, "c": 20.649}, "sites": [["Ag", "9d", 0.5, 0, 0.5], ["Cr", "3a", 0, 0, 0], ["Ti", "9e", 0.5, 0, 0], ["S", "6c", 0, 0, 0.2638], ["S", "18h", 0.1624, 0.8376, 0.0698]]}}, "values": {"formation_energy_eV_per_atom": -1.022, "energy_above_hull_meV_per_atom": 78, "cohesive_energy_eV_per_atom": 4.34, "band_gap_eV": 0.0, "states_at_fermi_level_per_eV_per_atom": 0.21, "unenhanced_sommerfeld_coefficient_mJ_per_K2_per_mol_of_atoms": 0.5, "density_g_per_cm3": 4.61, "volume_Å3_per_atom": 18.62, "magnetic_order": "ferrimagnetic", "kind_of_order_is_decided_in_this_method": true, "net_moment_μB_per_formula_unit": 1.0, "dimensions_of_bonding": 3, "is_polar": false, "nearest_neighbours_Å": {"Cr–S": 2.42, "Ti–S": 2.46, "Ag–S": 2.77}, "neighbours": {"Ag": "6 S (4 at 2.77 and 2 at 2.78 Å) [AgS₆ octahedron, angles 76 to 104°]", "Cr": "6 S at 2.42 Å [CrS₆ octahedron]", "Ti": "6 S (2 at 2.46 and 4 at 2.47 Å) [TiS₆ octahedron]", "S1": "3 Ti at 2.46 Å and 3 Ag at 2.78 Å", "S2": "1 Cr at 2.42 Å, 2 Ti at 2.47 Å and 2 Ag at 2.77 Å"}, "shortest_distances_of_other_pairs_Å": {"Ag–Ag": 3.47, "Cr–Ti": 3.47, "Ti–Ti": 3.47, "Ag–Cr": 3.9, "Ag–Ti": 3.9}, "lowest_mixture_of_other_formulas": [{"formula": "AgTi4S8", "space_group": "C2/m", "share_of_atoms": 0.65, "formation_energy_eV_per_atom": -1.387, "structure_is_by_analogy": true}, {"formula": "AgCrS2", "space_group": "R-3m", "share_of_atoms": 0.267, "formation_energy_eV_per_atom": -0.744, "structure_is_by_analogy": true}, {"formula": "Ag", "share_of_atoms": 0.083}], "energy_above_that_mixture_meV_per_atom": 78}, "notes_on_the_results": {"notes": ["Through its 6 S, Ag shares edges with 4 Ag, 2 Cr and 4 Ti, and corners with 6 Ti. Through its 6 S, Cr shares edges with 6 Ag and 6 Ti. Through its 6 S, Ti shares edges with 4 Ag, 2 Cr and 4 Ti, and corners with 6 Ag.", "The AgCrS₂ in the mixture lies 14 meV per atom below a measured form, which is in space group R3m (COD 1534298)."]}, "run_times": {"relaxation_and_ground_state": ["The learned potential PET-OMat, first guess at the structure, which DFT may not use (15 atoms): 11 s on 4 vCPUs (Intel Xeon).", "r²SCAN single point, 3 runs (15 atoms): from 16 s (50 k-points, spin-polarised) to 23 s (108 k-points, spin-polarised, light settings) on 4 vCPUs (Intel Xeon), summing to 59 s.", "r²SCAN single point, 13 runs (spin-polarised): from 5 s (15 atoms, 196 k-points, light settings) to 1.8 min (30 atoms, 200 k-points) on 16 vCPUs, summing to 5.9 min.", "r²SCAN relaxation (15 atoms, 196 k-points, spin-polarised, 6 steps): 13 s on 16 vCPUs (AMD EPYC).", "r²SCAN single point with band energies, 2 runs (15 atoms, 400 k-points, spin-polarised): 29 s (bands at 6 k-points) and 34 s (bands at 94 k-points) on 16 vCPUs (Intel Xeon).", "Together these used 2.0 vCPU-hours."]}}